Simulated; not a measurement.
{"formula": "BiMg2GaO6", "space_group": "R3", "property": "refractive index and optical absorption", "method": {"name": "r²SCAN by independent particles, moved to HSE06's gap, without excitons, local fields, phonons or spin–orbit coupling", "program": "dft", "known_error": "In our tests on 54 crystals with direct gaps over 1.2 eV, it missed the refractive index measured below the gap by 3% on average, while Abbe numbers were about a quarter too high, and absorption near the edge was often only half the measured."}, "notes": ["If p, d or f levels of Bi form a band edge, spin–orbit coupling mixes them, which can shrink the spread between polarisations.", "The onsets share the error of HSE06's gap. In our tests on 31 oxides and halides of Zn, Cd, Ga, In, Ge, Sn or Sb, HSE06's gap was nearly always narrower than the measured one, by 0.55 eV on average.", "The remaining notes are on the crystal's structure and ground state.", "The gap in r²SCAN is typically 20 to 30% too narrow, by our tests."], "structure": {"cell": {"a": 5.212, "c": 13.942}, "sites": [["Bi", "3a", 0, 0, 0], ["Mg", "3a", 0, 0, 0.2085], ["Mg", "3a", 0, 0, 0.7103], ["Ga", "3a", 0, 0, 0.4981], ["O", "9b", 0.0134, 0.6989, 0.1052], ["O", "9b", 0.0416, 0.3741, 0.2682]], "relaxed_in": "r²SCAN", "starting_structure": "a calculated one from the Alexandria database"}, "values": {"refractive_index_at_long_wavelengths": 2.09, "electronic_permittivity": 4.37, "refractive_index_at_589_nm": 2.2, "refractive_index_at_589_nm_by_polarisation": {"across c": 2.21, "along c": 2.19}, "birefringence_at_long_wavelengths": 0.026, "birefringence_at_589_nm": 0.018, "abbe_number": 10, "onset_of_direct_absorption_at_1_per_μm_eV": 2.84, "onset_above_band_gap_eV": 0.13, "onset_of_direct_absorption_at_10_per_μm_eV": 3.36, "direct_absorption_at_589_nm_per_μm": 0, "efficiency_of_an_ideal_solar_cell_0.5_μm_thick_by_direct_absorption_percent": 6.1}, "ground_state": {"method": "r²SCAN", "program": "dft", "energy_above_hull_meV_per_atom": 36, "magnetic_order": "none"}, "notes_on_the_results": {"notes": ["Every transition is moved up by 0.87 eV, which makes the least direct gap 2.81 eV, as in HSE06. The band gap in HSE06 is 2.71 eV, and without phonons nothing is absorbed between the two.", "The transition across r²SCAN's least direct gap, at Γ, is allowed: its Kane energy 2|p|²/m is 1.34 eV, as a mean over polarisations (2.0 across c and 0.00 along c). That is summed over the 2 transitions within about 0.03 eV of the lowest. Another strong transition lies only 0.13 eV higher, and isn't counted.", "Some polarisation reaches 1 per μm at 2.83 eV, and at 2.92 eV all of them do, a spread of 0.09 eV. By axis, it is first reached at 2.83 eV across c and 2.92 eV along c.", "Up to 10 eV, the mean ε₂, smoothed by 0.1 eV, has peaks of 4.4 at 4.4 eV, 1.2 at 6.6 eV, 4.9 at 8.0 eV and 4.3 at 9.6 eV.", "Sunlight (AM1.5G) offers 3.9 mA/cm² above the band gap of 2.71 eV, of which a film 500 nm thick on a mirror, with no reflection at its front, absorbs 2.8 by direct transitions. With only the radiative loss of a perfect absorber with that gap, a film's efficiency would be 6.1%."]}, "run_times": {"this_property": ["HSE06 single point with band energies (10 atoms, 98 k-points, bands at 4 k-points): 20 s on 16 vCPUs (AMD EPYC).", "r²SCAN single point with independent-particle optics, 2 runs (10 atoms, 162 k-points): 11 s (1 k-point for the optics, 15 empty bands) and 8.1 min (27 empty bands, k·p interpolation between the k-points) on 4 vCPUs (AMD EPYC).", "Together these used 38 vCPU-minutes."]}}